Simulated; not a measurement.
{"formula": "YTi", "space_group": "Pbcm", "property": "orbital make-up of the electronic states", "method": {"name": "r²SCAN, with Löwdin's projections of the states", "program": "our DFT code", "known_error": "In our tests on 61 crystals, our DFT code and VASP agreed within 0.05 eV on a centre and 1 point on a share nine times in ten, but another choice of orbitals often changes a share by 10 to 60% of itself, and typically moves a centre by 0.1 eV, or by 0.3 for an early metal's d and 0.7 for a metal's p."}, "notes": ["Our DFT code projects the states on free atoms' orbitals, made orthogonal by Löwdin's method, and our own script averages over energy, so counts and shares are approximate.", "A shell's centre is the mean energy of the middle 80% of its filled states, over all its element's atoms, and its marks are the means around their 10% and 90% points. Its count includes its share of the bonds, so a formally empty shell has one too.", "Energies are from the Fermi level, and states are counted down to −17 eV. A shell may have gaps between its marks, so its centre is a mean and needn't be a level. Weight in a distant band can pull a mark far out, and the centre too.", "Densities of states are of both spins, and are converged to about 5%, except beside narrow peaks and in dips. Those at the Fermi level are averaged over about 0.1 eV, so beside a steep edge they take in its tail.", "The rest of the states lies in shells that aren't named, such as most elements' outer s, or in no orbital, as between the atoms. Most metals' empty p shells aren't projected on, so their neighbours' counts and shares take in part of that weight.", "The d shell of Y is wide enough to take in part of the neighbours' states, so its weight in the filled states and at the Fermi level can be too high.", "The remaining notes are on the crystal's structure and ground state.", "r²SCAN can give a metal moments that are too large, or that the real one lacks, and can choose the wrong order."], "caution": "Some of these results are doubtful; see the notes after them.", "structure": {"cell": {"a": 8.022, "b": 5.122, "c": 5.003}, "sites": [["Y", "4d", 0.1775, 0.0127, 0.25], ["Ti", "4d", 0.4264, 0.5649, 0.25]], "relaxed_in": "r²SCAN", "starting_structure": "a calculated one from the Open Quantum Materials Database"}, "values": {"filled_shells": {"Y 4d": {"electrons_per_atom": 2.1, "centre_eV": -1.25, "lower_mark_eV": -2.4, "upper_mark_eV": -0.5}, "Ti 3d": {"electrons_per_atom": 2.9, "centre_eV": -1.18, "lower_mark_eV": -2.1, "upper_mark_eV": -0.5}}, "states_at_the_fermi_level_per_eV_per_atom": 0.18, "mean_states_per_eV_per_atom_in_ranges_from_the_fermi_level": {"−1.5 to 0 eV": 1.28, "−0.3 to 0 eV": 0.24, "0 to 0.3 eV": 1.14, "0 to 1.5 eV": 1.65}, "shares_at_the_fermi_level_percent": {"Ti 3d": 47, "Y 4d": 42, "the rest": 10}, "states_at_the_fermi_level_per_eV_per_atom_of_its_element": {"Y 4d": 0.15, "Ti 3d": 0.17}}, "ground_state": {"method": "r²SCAN", "program": "our DFT code", "energy_above_hull_meV_per_atom": 94, "magnetic_order": "antiferromagnetic"}, "notes_on_the_results": {"notes": ["Averaged over about 0.1 eV, the curve that gives the ranges' means has 0.318 at its own Fermi level, so the figures at the Fermi level depend much on how the states are smeared and sampled.", "Within 1.5 eV of the Fermi level the density of states, per eV and atom and averaged over about 0.1 eV, is highest (2.12) at −0.95 eV. It stays above half of that from −1.98 to −0.38 eV, which reaches beyond those 1.5 eV. Within 1.5 eV of the Fermi level it is lowest (0.14) at −0.10 eV."]}, "run_times": {"this_property": ["Our DFT code, r²SCAN single point with density of states (8 atoms, 245 k-points, 1,352-point k-mesh for the density of states, spin-polarised): 91 s on 16 vCPUs (AMD EPYC)."]}}